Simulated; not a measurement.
{"formula": "WSi2", "space_group": "I4/mmm", "property": "relaxed structure and ground state", "method": {"name": "r²SCAN", "program": "ABINIT 10.8.3", "in_general": "The crystal is relaxed with density functional theory in ABINIT, a plane-wave PAW code, using r²SCAN, a meta-GGA functional, with spin. DFT starts from a learned potential's guess (PET-MAD or PET-OMat) where that lies near the starting structure, and from the starting structure too where the guess goes far. A few collinear magnetic orders are tried wherever a moment survives, and the relaxation keeps the starting symmetry unless such an order lowers it. All this is at 0 K, for perfectly ordered crystals, without zero-point energy, spin–orbit coupling, a Hubbard U or long-range dispersion forces. ABINIT's PAW files are the JTH set, which was made with PBE."}, "values": {"volume_Å3_per_atom": 13.43, "density_g_per_cm3": 9.89, "formation_energy_eV_per_atom": -0.307, "band_gap_eV": 0.0, "magnetic_order": "none"}, "structure": {"cell": {"a": 3.213, "c": 7.807}, "sites": [["W", "2a", 0, 0, 0], ["Si", "4e", 0, 0, 0.3349]], "relaxed_in": "r²SCAN", "starting_structure": "a measured one from the Crystallography Open Database", "before_relaxation": {"space_group": "I4/mmm", "cell": {"a": 3.214, "c": 7.83}, "sites": [["W", "2a", 0, 0, 0], ["Si", "4e", 0, 0, 0.3347]]}}, "measured": ["Measured at an unlisted temperature: a = 3.214 Å and c = 7.830 Å (Materials Research Society Symposia Proceedings 646 N4.3.1, 2001; COD 1532195). The relaxed volume is 0.4% smaller. In the measured cell, the relaxed fractional coordinates put every atom within 0.01 Å of its measured place."], "notes_on_the_results": {"notes": ["Relaxed WSi₂: space group I4/mmm, 3 atoms in the primitive cell, 13.43 Å³ per atom, 9.89 g/cm³", "Neighbours: W has 10 Si at 2.61 Å and 4 W at 3.21 Å. Si has 5 Si (1 at 2.58 and 4 at 2.63 Å) and 5 W at 2.61 Å.", "Formation energy: −0.307 eV per atom, from bcc W (space group Im-3m) and Si (space group Fd-3m).", "Magnetism: no moments. No lower state came from starting with parallel spins.", "Band gap (r²SCAN): none, so it is a metal. Its electrons could fill whole bands, but these overlap the next by at least 1.26 eV. The density of states at the Fermi level, averaged over about 0.1 eV, is 0.06 per eV per atom."]}, "run_times": {"this_calculation": ["ABINIT, r²SCAN single point, 3 runs (3 atoms, light settings): from 39 s (576 k-points) to 71 s (576 k-points, spin-polarised) on 16 vCPUs (AMD EPYC), summing to 2.6 min.", "The learned potential PET-OMat, finite-difference Hessian to precondition DFT's relaxation, 2 runs (3 atoms): 12 s each on 4 vCPUs (AMD EPYC).", "ABINIT, r²SCAN relaxation, 2 runs (3 atoms): 87 s (512 k-points, 3 steps) and 2.4 min (3,087 k-points, 2 steps) on 16 vCPUs (AMD EPYC).", "ABINIT, r²SCAN single point with band energies (3 atoms, 1,125 k-points, bands at 284 k-points): 92 s on 16 vCPUs (AMD EPYC).", "Together these used 2.2 vCPU-hours."]}}